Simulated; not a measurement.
{"formula": "TmPd2In", "space_group": "Fm-3m", "property": "optical response and colour of a metal", "method": {"name": "r²SCAN", "program": "our DFT code", "known_error": "In our tests on 21 metals, its reflectance near 633 nm missed the measured one by 4 percentage points in the median, but by 19 to 28 in copper, TiN and AuAl₂, and in an earlier test by 38 in VN."}, "notes": ["The spectrum is that of independent particles, without local fields or spin–orbit coupling. The free electrons' damping isn't calculated, but taken as 0.1 eV. The transitions between bands are smeared by 0.1 eV, and their lifetimes, which would smooth peaks and dips, are left out.", "A reflectance is a flat surface's at normal incidence, and the colour is that of its mirror reflection in daylight. They and ε are means over polarisations. The film is free-standing and has that mean ε, and the sunlight is AM1.5G. The sphere is far smaller than the wavelength, and a value for a range is a mean over photon energy. The dip is the lowest clear local minimum from 390 to 750 nm, and its place is only rough.", "The 4f electrons of Tm are held in the core, so every transition from or to them is missing.", "The lowest plasmon is taken as the first energy at which ε₁ rises through zero with an ε₂ under 2, or under 5 if that zero is sharp. The strongest peak of energy loss can lie far higher. Over 8 eV ε₁ often grazes zero, so the plasmon can be many eV wide, and another zero could have counted. Its energy hasn't been tested against measurement.", "The remaining notes are on the crystal's structure and ground state.", "Tm is calculated as trivalent, with its 4f electrons held in the core, so their moment and levels are left out. Its PAW file is pslibrary's, regenerated with an added f projector that was set by agreement with VASP."], "caution": "The crystal's structure or ground state is in some doubt; see the notes after the results.", "values": {"unscreened_plasma_energy_of_free_electrons_eV": 6.18, "lowest_plasmon_eV": 12.29, "interband_onset_eV": null, "reflectance_percent": {"450 nm": 23, "550 nm": 56, "633 nm": 74, "650 nm": 76}, "permittivity_at_633_nm": {"ε1": -8.6, "ε2": 5.1}, "dip_in_reflectance": {"wavelength_nm": 440, "reflectance_percent": 21}, "interband_ε2": {"0.5 eV": 57, "0.75 eV": 31, "1 eV": 33, "1.25 eV": 22, "1.5 eV": 10, "2 eV": 4.5, "3 eV": 4.8, "5 eV": 8.4}, "plasmonic_quality_−ε1/ε2_at_633_nm": 1.7, "colour_CIELAB": {"L*": 80, "a*": 3, "b*": 37, "C*": 37}, "sunlight_absorbed_by_an_opaque_piece_percent": 32, "daylight_through_a_10_nm_film_percent": 58, "absorption_of_a_small_sphere_in_water_um2_per_um3": {"400 to 700 nm": 35, "700 to 1350 nm": 3.3}, "mean_interband_ε2_from_800_to_2500_nm": 29}, "structure": {"cell": {"a": 6.678}, "sites": [["Tm", "4a", 0, 0, 0], ["Pd", "8c", 0.25, 0.25, 0.25], ["In", "4b", 0.5, 0.5, 0.5]], "relaxed_in": "r²SCAN", "starting_structure": "a calculated one from the Materials Project"}, "ground_state": {"method": "r²SCAN", "program": "our DFT code", "energy_above_hull_meV_per_atom": 0, "magnetic_order_without_4f_moments": "none"}, "notes_on_the_results": {"notes": ["The mean ε₁ first rises through zero at 2.67 eV, but with an ε₂ of 3.8 that is too damped to count as a plasmon. With such a loss a zero counts only if its width is under a fifth of its energy, and this one's width is 0.67 eV. The lowest zero that is sharp, or has little loss, is the plasmon at 12.29 eV.", "Up to 8 eV, the mean ε₂ of the transitions between bands has a local peak of 10 at 3.7 eV. It is already over 1 at 0.3 eV, the lowest energy that is looked at, so no onset is given. A clear window, in which it stays under 1 just above the plasmon, is looked for only where the plasmon lies under 5 eV.", "Between 0.5 and 5 eV, a small sphere of it in water absorbs with its most prominent peak at 2.41 eV, where its cross-section for each volume is 56 μm² per μm³ and ε is −2.6 + 4.4i. The sphere's plasmon needs ε₁ near −3.5 and a small ε₂.", "The remaining notes are on the crystal's structure and ground state.", "Learned potentials relaxed some other structures of this formula and put them higher, and DFT didn't calculate them, so one may still be lower."]}, "run_times": {"this_property": ["Our DFT code, r²SCAN single point with independent-particle optics (4 atoms, 9×9×9 k-mesh, 38 empty bands): 68 s on 4 vCPUs (AMD EPYC)."]}}